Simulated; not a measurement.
{"formula": "Sr2CrRuO6", "space_group": "C2/m", "property": "relaxed structure and formation energy", "method": {"name": "r²SCAN+U (U = 1 eV on Cr)", "program": "dft", "known_error": "On oxides and halides with a U in our tests, it missed measured formation enthalpies by 0.03 eV per atom and volumes by 1% on average. Its competing phases and elements may have used any of our builds. Put on one zero, their energies agreed within 0.13 meV per atom in nine of ten, but about one magnetic run in fifty ended in another state."}, "notes": ["A learned potential took the relaxation's first steps, and DFT finished it. No distortion of lower symmetry was looked for, except any that an order of spins or orbitals brings, so the crystal may be unstable against one.", "The hull is built from a list of measured and predicted phases of these elements, in the same method. Most of those were relaxed by a learned potential and then loosely by DFT, which in a few left the potential's cell as it was.", "The energies of the metals with a U, and of O₂, F₂ and Cl₂, each have a shift that is fitted to measured formation enthalpies.", "A label such as O1 counts that element's sites, in the structure's order.", "The formation energy is relative to fcc Sr (ferromagnetic in r²SCAN, unlike the real metal; the moments lower that metal by about 8 meV per Sr atom), Cr's fitted energy, hcp Ru and O₂'s fitted energy.", "The calculation leaves out spin–orbit coupling, which is strong on Ru, and can change or remove the moments, and with them the order and any gap.", "r²SCAN+U can choose the wrong magnetic order, or give one to a crystal that really has none."], "caution": "Some of these results are doubtful; see the notes after them.", "structure": {"cell": {"a": 9.524, "b": 5.493, "c": 5.521, "beta": 125.42}, "sites": [["Sr", "4i", 0.2501, 0, 0.7492], ["Cr", "2a", 0, 0, 0], ["Ru", "2d", 0, 0.5, 0.5], ["O", "4i", 0.2508, 0, 0.2142], ["O", "8j", 0.0188, 0.2507, 0.2698]], "relaxed_in": "r²SCAN+U (U = 1 eV on Cr)", "before_relaxation": {"source": "a calculated one from the Alexandria database", "space_group": "C2/m", "cell": {"a": 9.661, "b": 5.57, "c": 5.617, "beta": 125.51}, "sites": [["Sr", "4i", 0.2501, 0, 0.7475], ["Cr", "2a", 0, 0, 0], ["Ru", "2d", 0, 0.5, 0.5], ["O", "4i", 0.2516, 0, 0.2009], ["O", "8j", 0.0266, 0.2513, 0.2784]]}}, "values": {"formation_energy_eV_per_atom": -2.469, "energy_above_hull_meV_per_atom": 0, "band_gap_eV": 0.98, "gap_is_direct": false, "least_direct_gap_eV": 1.1, "density_g_per_cm3": 5.99, "volume_Å3_per_atom": 11.77, "magnetic_order": "ferrimagnetic", "kind_of_order_is_decided_in_this_method": true, "net_moment_μB_per_formula_unit": 0.0, "dimensions_of_bonding": 3, "is_polar": false, "nearest_neighbours_Å": {"Ru–O": 1.94, "Cr–O": 1.96, "Sr–O": 2.56}, "neighbours": {"Sr": "12 O at 2.56 to 2.96 Å [SrO₁₂ cuboctahedron]", "Cr": "6 O at 1.96 Å [CrO₆ octahedron]", "Ru": "6 O (2 at 1.94 and 4 at 1.95 Å) [RuO₆ octahedron]", "O1": "1 Ru at 1.94 Å, 1 Cr at 1.96 Å (Ru–O–Cr 168°) and 4 Sr (1 at 2.56, 2 at 2.75 and 1 at 2.96 Å)", "O2": "1 Ru at 1.95 Å, 1 Cr at 1.96 Å (Ru–O–Cr 171°) and 4 Sr (2 at 2.65 and 2 at 2.86 Å)"}, "shortest_distances_of_other_pairs_Å": {"Sr–Cr": 3.36, "Sr–Ru": 3.36, "Sr–Sr": 3.88, "Cr–Ru": 3.88}, "lowest_mixture_of_other_formulas": [{"formula": "Sr3CrRuO7", "space_group": "Cmcm", "share_of_atoms": 0.75, "formation_energy_eV_per_atom": -2.596, "structure_is_from": "our own calculations"}, {"formula": "RuO2", "space_group": "P4_2/mnm", "share_of_atoms": 0.113, "formation_energy_eV_per_atom": -1.292, "structure_is_from": "the Materials Project"}, {"formula": "SrCrO4", "space_group": "P2_1/c", "share_of_atoms": 0.075, "formation_energy_eV_per_atom": -2.479, "structure_is_from": "the Materials Project"}, {"formula": "Cr2O3", "space_group": "R-3c", "share_of_atoms": 0.062, "formation_energy_eV_per_atom": -2.375, "structure_is_from": "the Materials Project"}], "energy_above_that_mixture_meV_per_atom": -42}, "notes_on_the_results": {"notes": ["Through its 12 O, Sr shares faces with 6 Sr, 4 Cr and 4 Ru, and corners with 12 Sr. Through its 6 O, Cr shares faces with 8 Sr, and corners with 6 Ru. Through its 6 O, Ru shares faces with 8 Sr, and corners with 6 Cr.", "Another structure of this formula, one from our own calculations in space group R-3, is level with the crystal, and has nearly the same volume.", "Occupations of the d shells' natural orbitals, out of 1 for each spin, with U = 1 eV on Cr: Cr, majority 0.95 × 3, 0.30 × 2 and minority 0.24 × 2, 0.14 × 2, 0.13.", "The band gap is indirect, from the zone-boundary point k = (0.5, 0.5, −0.5) to the zone-boundary point k = (1, 0, −0.5). Both edges of the gap belong to the spin of the positive moments. The least direct gap within one spin lies at the zone-boundary point k = (0.5, 0.5, −0.5). Here k is in the reciprocal axes of the conventional cell.", "The crystal has moments on Ru, which has no U, and in our tests on such compounds the gap in r²SCAN+U was typically a third of HSE06's."]}, "run_times": {"relaxation_and_ground_state": ["The learned potential PET-OMat, first guess at the structure, which DFT may not use (10 atoms): 12 s on 4 vCPUs (AMD EPYC).", "r²SCAN+U single point, 8 runs (10 atoms): from 11 s (144 k-points, light settings) to 20 s (216 k-points, spin-polarised, light settings) on 4 vCPUs (AMD EPYC), summing to 2.1 min.", "r²SCAN+U single point, 11 runs (spin-polarised): from 9 s (20 atoms, 72 k-points, light settings) to 22 s (20 atoms, 108 k-points, light settings) on 16 vCPUs, summing to 2.4 min.", "r²SCAN+U search for the lowest filling of the orbitals (10 atoms, 3×3×3 k-mesh, spin-polarised, light settings): 14 s on 4 vCPUs (AMD EPYC).", "r²SCAN+U relaxation, 6 runs: from 9 s (10 atoms, 4×4×4 k-mesh, spin-polarised, 5 steps) to 23 s (10 atoms, 7×7×7 k-mesh, 8 steps) on 16 vCPUs (AMD EPYC), summing to 79 s.", "r²SCAN+U single point with band energies, 2 runs (10 atoms, 300 k-points, spin-polarised): 14 s (bands at 58 k-points) and 16 s (bands at 144 k-points) on 16 vCPUs (AMD EPYC).", "Together these used 77 vCPU-minutes."]}}